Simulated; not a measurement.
{"formula": "Y3Mg3PdCuGa", "space_group": "P-6", "property": "plasma frequency and Fermi velocity", "method": {"name": "r²SCAN", "program": "The DFT code and BoltzTraP2 26.3.1", "known_error": "In our tests on 28 metals, its plasma frequencies missed the measured ones by 13% in the median and were mostly too high, most of all in the magnets Fe and FeSn, at 1.7 and 2.6 times the measured."}, "notes": ["BoltzTraP2 interpolated the bands from 833 irreducible k-points. The sums over the Fermi surface are at 300 K, without spin–orbit coupling. The plasma frequency is Drude's, unscreened. All electrons are taken to have one mean free path λ, which isn't calculated. Correlations that make electrons heavier are left out."], "values": {"plasma_frequency_eV": 3.59, "rms_fermi_velocity_1e5_m_per_s": 3.53, "resistivity_times_mean_free_path_1e-16_ohm_m2": 15.4, "lowest_plasma_frequency_eV": 2.76, "highest_plasma_frequency_eV": 4.84, "resistivity_times_mean_free_path_along_best_axis_1e-16_ohm_m2": 8.89, "resistivity_times_mean_free_path_along_worst_axis_1e-16_ohm_m2": 24.3}, "structure": {"cell": {"a": 7.582, "c": 3.96}, "sites": [["Y", "3j", 0.3217, 0.0734, 0], ["Mg", "3k", 0.0902, 0.6623, 0.5], ["Pd", "1b", 0, 0, 0.5], ["Cu", "1c", "1/3", "2/3", 0], ["Ga", "1f", "2/3", "1/3", 0.5]], "relaxed_in": "r²SCAN", "starting_structure": "a calculated one from the Open Quantum Materials Database"}, "ground_state": {"method": "r²SCAN", "program": "dft", "energy_above_hull_meV_per_atom": 20, "magnetic_order": "none"}, "notes_on_the_results": {"notes": ["The plasma frequency is 2.76 eV in the ab plane and 4.84 along c, with a root mean square of 3.59. On their own k-mesh, these sums have 0.87 states per eV and atom at the Fermi level.", "The resistivity times λ is 24.3 × 10⁻¹⁶ Ω m² in the ab plane and 8.89 along c, with a harmonic mean of 15.4."]}, "run_times": {"this_property": ["r²SCAN single point with band energies (9 atoms, 270 k-points, bands at 56 k-points): 31 s on 4 vCPUs (AMD EPYC).", "r²SCAN single point with band energies, 6 runs (9 atoms, 270 k-points): from 13 s (bands at 126 k-points) to 29 s (bands at 833 k-points) on 16 vCPUs (AMD EPYC), summing to 2.0 min.", "BoltzTraP2, band interpolation and Boltzmann transport, 4 runs (9 atoms, 6 bands): from 4 s (56 irreducible k-points) to 9 s (833 irreducible k-points) on 4 vCPUs (AMD EPYC), summing to 22 s.", "Together these used 35 vCPU-minutes."]}}